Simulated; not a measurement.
{"formula": "CaZnGe2", "space_group": "P2_1/m", "property": "plasma frequency and Fermi velocity", "method": {"name": "r²SCAN", "program": "The DFT code and BoltzTraP2 26.3.1", "known_error": "In our tests on 28 metals, its plasma frequencies missed the measured ones by 13% in the median and were mostly too high, most of all in the magnets Fe and FeSn, at 1.7 and 2.6 times the measured."}, "notes": ["BoltzTraP2 interpolated the bands from 14803 irreducible k-points. The sums over the Fermi surface are at 300 K, without spin–orbit coupling. The plasma frequency is Drude's, unscreened. All electrons are taken to have one mean free path λ, which isn't calculated. Correlations that make electrons heavier are left out."], "values": {"plasma_frequency_eV": 4.72, "rms_fermi_velocity_1e5_m_per_s": 9.21, "resistivity_times_mean_free_path_1e-16_ohm_m2": 22.1, "lowest_plasma_frequency_eV": 2.88, "highest_plasma_frequency_eV": 5.96, "resistivity_times_mean_free_path_along_best_axis_1e-16_ohm_m2": 16.1, "resistivity_times_mean_free_path_along_worst_axis_1e-16_ohm_m2": 41.1}, "structure": {"cell": {"a": 4.599, "b": 4.051, "c": 9.169, "beta": 105.16}, "sites": [["Ca", "2e", 0.0849, 0.25, 0.2045], ["Zn", "2e", 0.3176, 0.25, 0.6581], ["Ge", "2e", 0.5439, 0.25, 0.9286], ["Ge", "2e", 0.7451, 0.25, 0.5097]], "relaxed_in": "r²SCAN", "starting_structure": "a calculated one from the Alexandria database"}, "ground_state": {"method": "r²SCAN", "program": "dft", "energy_above_hull_meV_per_atom": 65, "magnetic_order": "none"}, "notes_on_the_results": {"notes": ["The plasma frequency is 5.96 eV along a, 4.81 along b and 2.88 normal to the ab plane, with a root mean square of 4.72. On their own k-mesh, these sums have 0.21 states per eV and atom at the Fermi level.", "The resistivity times λ is 16.1 × 10⁻¹⁶ Ω m² along a, 20.4 along b and 41.1 normal to the ab plane, with a harmonic mean of 22.1."]}, "run_times": {"this_property": ["r²SCAN single point with band energies, 17 runs (8 atoms, 270 k-points): from 8 s (bands at 136 k-points) to 45 s (bands at 2,960 k-points) on 16 vCPUs (AMD EPYC), summing to 7.2 min.", "BoltzTraP2, band interpolation and Boltzmann transport, 4 runs (8 atoms, 4 bands): from 7 s (136 irreducible k-points) to 32 s (2,568 irreducible k-points) on 4 vCPUs (Intel Xeon), summing to 56 s.", "BoltzTraP2, band interpolation and Boltzmann transport, 2 runs (8 atoms, 4 bands): 2.0 min (7,188 irreducible k-points) and 18 min (14,803 irreducible k-points) on 32 vCPUs (AMD EPYC).", "Together these used 13 vCPU-hours."]}}